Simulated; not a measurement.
{"material": "amorphous Si₄₅Y₃₅B₂₀ oxynitride with 20% N", "nominal_atomic_percent": {"B": 7.79, "N": 12.21, "O": 48.85, "Si": 17.52, "Y": 13.63}, "how_its_cells_were_made": "The learned potential PET-MAD-S 1.6 cooled 6 melts of about 100 atoms (starting temperature 3900 to 4400 K) at 110 to 120 K/ps, with its pressure corrected to DFT's, to 45% of their starting temperature, and then to 300 K in a few ps. VASP, in r²SCAN+rVV10 without spin, then relaxed each glass's atoms and volume at 0 K. Springs kept the hot anions from pairing. So fast a quench leaves more disorder than a real glass has, and the composition may really crystallise or unmix.", "caution": "Some of these results are doubtful; see the notes after them.", "cell": "Number 2 of 6. One cell's values scatter about the glass's.", "atoms_in_the_cell": {"B": 7, "N": 12, "O": 48, "Si": 18, "Y": 13}, "structure": {"method": "A learned potential's quench, last relaxed in r²SCAN+rVV10 by our DFT code.", "cubic_cell_side_angstrom": 10.867, "positions_angstrom": {"B": [[2.02, 6.55, 6.84], [4.37, 3.15, 7.36], [6.17, 1.48, 7.29], [0.7, 3.92, 2.41], [2.09, 5.32, 10.57], [3.31, 9.98, 8.09], [2.2, 6.04, 3.06]], "N": [[10.42, 8.29, 8.21], [6.27, 9.52, 0.05], [9.94, 8.65, 3.92], [8.83, 5.64, 10.86], [2.69, 0.57, 2.56], [1.47, 7.1, 3.7], [9.81, 6.75, 2.25], [3.29, 4.81, 10.65], [3.93, 8.57, 4.1], [3.6, 6.18, 2.88], [0.1, 0.51, 3.82], [7.15, 0.98, 8.22]], "O": [[2.21, 9.27, 7.62], [9.79, 5.52, 8.01], [2.56, 5.8, 7.82], [6.94, 5.89, 8.85], [0.93, 2.7, 2.97], [7.91, 8.8, 2.07], [4.39, 0.74, 0.66], [4.64, 7.58, 10.0], [7.3, 8.71, 7.73], [1.32, 9.36, 5.1], [0.66, 3.34, 6.16], [2.86, 7.24, 5.99], [5.08, 2.11, 7.95], [5.59, 7.34, 1.77], [8.1, 0.42, 1.17], [0.29, 10.78, 8.7], [6.07, 4.82, 0.04], [0.89, 5.71, 10.28], [9.32, 1.35, 9.55], [3.24, 10.5, 9.37], [0.68, 6.53, 6.53], [3.78, 8.73, 1.32], [8.04, 4.61, 2.4], [0.41, 0.79, 0.37], [0.67, 8.68, 1.61], [2.36, 1.69, 4.99], [1.53, 4.97, 2.47], [8.9, 2.81, 7.29], [10.37, 3.99, 1.7], [6.28, 6.59, 6.29], [9.84, 10.59, 6.06], [2.93, 4.32, 4.98], [0.78, 2.54, 9.23], [5.91, 4.7, 3.78], [7.73, 3.53, 9.4], [7.65, 6.78, 3.83], [5.05, 4.29, 7.05], [8.93, 9.29, 10.5], [3.02, 2.97, 7.21], [5.37, 0.45, 3.34], [4.43, 10.18, 7.34], [8.79, 7.07, 6.32], [6.98, 8.94, 5.16], [1.3, 8.74, 10.06], [8.08, 4.32, 5.03], [8.51, 1.92, 3.74], [6.15, 1.41, 5.93], [4.72, 2.65, 2.44]], "Si": [[5.22, 8.3, 0.43], [7.79, 9.76, 0.74], [7.47, 5.17, 3.81], [8.25, 2.19, 8.65], [10.66, 9.97, 4.77], [0.1, 1.2, 9.71], [9.28, 5.26, 1.54], [7.47, 5.03, 10.13], [4.27, 1.07, 2.24], [8.64, 7.85, 3.12], [7.28, 7.89, 6.35], [0.18, 7.8, 2.87], [1.61, 1.25, 3.58], [2.38, 8.2, 4.7], [10.13, 6.95, 7.27], [4.2, 7.76, 2.63], [2.23, 3.12, 5.75], [0.91, 9.23, 8.6]], "Y": [[0.79, 4.35, 8.22], [4.69, 5.73, 9.08], [9.8, 1.95, 5.45], [8.81, 10.02, 8.32], [2.22, 10.22, 0.63], [6.44, 2.33, 3.93], [7.81, 4.93, 7.12], [9.75, 1.42, 2.02], [4.65, 4.64, 1.6], [4.5, 5.75, 5.2], [5.29, 0.25, 9.66], [10.36, 7.6, 10.72], [5.23, 10.13, 5.22]]}}, "density": {"method": "The volume that VASP's r²SCAN+rVV10 gave after the learned potential's quench.", "known_error": "It was 4% from the measured density (root mean square) in 45 oxide glasses and dense films.", "g_per_cm3": 3.46}, "thermal_conductivity": {"method": "Calculated by the harmonic theory of Allen and Feldman, in r²SCAN+rVV10 without spin, by our plane-wave PAW DFT code. That relaxed the cell's atoms again at its volume, to 0.003 eV/Å, and found its force constants by perturbation theory, at 500 eV and Γ. They were interpolated to 4×4×4 wavevectors, with the long-ranged forces of the Born charges. A mode's diffusivity sums its couplings to the others by the heat flux, and we gave that sum's delta function a Gaussian's standard deviation of 1.4 meV, which is four spacings of the lower half of the modes. The modes have Bose–Einstein statistics, and the structure is frozen at every temperature. Anharmonicity, the long free paths of sound waves, any electrons' heat and a film's interfaces are left out.", "known_error": "It usually reads low, and it failed its check on films. For about 55 bulk oxide glasses at room temperature, it gave a median 0.8 of the measured value, and 0.65 to 1.1 for eight in ten. About a quarter of those were measured as diffusivities, which we multiplied by our own heat capacities. For 19 oxide and nitride films the median was 0.8 too, but that range was 0.5 to 1.6, and it predicted the changes between one laboratory's films no better than assuming none. In–Zn and In–Ga–Zn oxides read 0.45 to 0.75, and no oxide of Hf or Zr could be checked. Other temperatures are nearly unchecked, and the cold values can be much lower still, as Si₃N₄'s was at 100 K.", "at_300_k_w_per_m_k": 0.693, "along_x_y_and_z_at_300_k_w_per_m_k": [0.765, 0.668, 0.646], "by_temperature_w_per_m_k": {"100 K": 0.393, "150 K": 0.515, "200 K": 0.594, "250 K": 0.651, "300 K": 0.693, "400 K": 0.75, "500 K": 0.786, "600 K": 0.81}}, "dielectric_response": {"method": "Perturbation theory in r²SCAN+rVV10 by our DFT code, on a shifted 2×2×2 mesh, with the ions' part from the harmonic modes at Γ. One soft mode can dominate that part in a cell.", "known_error": "These weren't themselves checked against measurements. In 356 oxide cells both constants were a median 2% above those of a method in VASP, whose static constant erred by about 25% against measured oxides. That one was 1.6 to 1.8 times too high for five of nine films with much La or Zr, and only 0.4 to 0.6 of the four highest measured constants, those of Nb₂O₅, SrTa₂O₆, LaLuO₃ and a bismuth borate.", "electronic_dielectric_constant": 3.1, "static_dielectric_constant": 9.41, "mean_born_charges_e": {"B": 2.15, "N": -2.24, "O": -1.95, "Si": 3.21, "Y": 3.65}}, "notes_on_the_results": {"caution": ["In this cell, as last relaxed in r²SCAN+rVV10 by our DFT code, boron has only two neighbours within 2 Å at 1 of 7 sites. The learned potential's fast quench often leaves such atoms, which a real glass needn't have. In r²SCAN+rVV10, cells with them typically have a harmonic mode at 1,800 to 2,100 cm⁻¹, which cells without them lack."]}, "run_times": ["r²SCAN+rVV10 relaxation, perturbation theory with a field and Allen–Feldman sums in our DFT code (98 atoms): 408 s on 16 vCPUs (AMD EPYC)."]}